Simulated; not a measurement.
{"formula": "CsRb2K3F6", "space_group": "C2/m", "property": "Bader charges", "method": {"name": "r²SCAN, with Bader's analysis of the density", "program": "our DFT code", "known_error": "In our tests on over 100 crystals, our DFT code's and VASP's mean charges of an element differed by 0.01 e in the median, and by about 0.3 e at most, in perchlorates, where our DFT code's match a calculation with all the electrons."}, "notes": ["A Bader charge is not an oxidation state: in a salt it's usually smaller, and in an alloy it also counts how the atoms share the space.", "Our own script averages the atoms' charges, and gives any maximum of the density on a bond between two like atoms of a non-metal or metalloid to those atoms.", "The remaining notes are on the crystal's structure and ground state.", "The gap of a halide in r²SCAN is typically 25 to 35% too narrow, by our tests."], "structure": {"cell": {"a": 17.108, "b": 3.914, "c": 7.859, "beta": 103.58}, "sites": [["Cs", "2a", 0, 0, 0], ["Rb", "4i", 0.3327, 0, 0.6641], ["K", "2c", 0, 0, 0.5], ["K", "4i", 0.3328, 0, 0.169], ["F", "4i", 0.1646, 0, 0.5905], ["F", "4i", 0.1745, 0, 0.0788], ["F", "4i", 0.4965, 0, 0.2717]], "relaxed_in": "r²SCAN", "starting_structure": "a calculated one from the Alexandria database"}, "values": {"mean_charges_e": {"Cs": 0.88, "Rb": 0.88, "K": 0.88, "F": -0.88}, "mean_basin_volumes_Å3": {"Cs": 33.5, "Rb": 26.1, "K": 20.1, "F": 18.3}}, "ground_state": {"method": "r²SCAN", "program": "our DFT code", "energy_above_hull_meV_per_atom": 15, "magnetic_order": "none"}, "run_times": {"this_property": ["Our DFT code, r²SCAN single point with Bader charges (12 atoms, 160 k-points): 27 s on 4 vCPUs (Intel Xeon)."]}}